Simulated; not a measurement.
{"formula": "NaAmTiO4", "space_group": "P2_1/m", "property": "relaxed structure and formation energy", "method": {"name": "r²SCAN", "program": "dft", "known_error": "On compounds of Pa to Cm in our tests, with or without rVV10, it missed over 50 measured formation enthalpies by 0.07 to 0.08 eV per atom and 147 volumes by 2.2% on average."}, "notes": ["DFT took every step of the relaxation. No distortion of lower symmetry was looked for, except any that an order of spins or orbitals brings, so the crystal may be unstable against one.", "The values with spin–orbit coupling rest on a further run, with no atom moved and the spins started along c. All the others leave it out. With Pa to Cm we haven't tested the coupling's effect on the formation energy against measurement, and it can differ much between functionals and between programs.", "The hull is built from a list of measured and predicted phases of these elements, in the same method. Most of those were relaxed by a learned potential and then loosely by DFT, which in a few left the potential's cell as it was.", "In our tests the cohesive energies of 22 transition metals missed by 0.4 eV per atom on average, and a compound carries its elements' errors in proportion.", "In our tests the cohesive energies of Th to Cm missed by up to 1 eV per atom.", "The density takes Am's mass number as 243.", "A label such as Na1 counts that element's sites, in the structure's order.", "Nearly all the compounds of Am from which the hull is built are copies of like elements' compounds, so a missing competing phase is likelier than usual.", "A partly filled 5f shell has several states in r²SCAN, and a calculation can end in one that is up to 0.1 eV per atom above the lowest, with another gap and another ranking of the magnetic orders. An order of the 5f electrons can distort a crystal far more here than it really does: in our tests it strained a cubic one by 3.5%. In our tests against measurement, r²SCAN bound trivalent americium too weakly, by about 0.8 eV for each Am atom, and tetravalent by 0.4. So it can make americium divalent where it really isn't.", "The moments on americium are the spins alone, without the orbital moment. In trivalent americium, the usual kind, the orbital moment cancels the spin, so americium may really have no moment.", "Americium has no stable isotope, so this crystal is radioactive.", "Without a U, r²SCAN can turn an insulating oxide or halide with moments into a metal.", "r²SCAN can give a metal moments that are too large, or that the real one lacks, and can choose the wrong order."], "caution": "Some of these results are doubtful; see the notes after them.", "values": {"formation_energy_eV_per_atom": -3.019, "energy_above_hull_meV_per_atom": 40, "cohesive_energy_eV_per_atom": 5.79, "band_gap_eV": 0.0, "states_at_fermi_level_per_eV_per_atom": 0.14, "unenhanced_sommerfeld_coefficient_mJ_per_K2_per_mol_of_atoms": 0.33, "density_g_per_cm3": 6.99, "volume_Å3_per_atom": 12.82, "magnetic_order": "ferromagnetic", "kind_of_order_is_decided_in_this_method": false, "net_moment_μB_per_formula_unit": 6.0, "formation_energy_with_spin_orbit_eV_per_atom": -3.039, "band_gap_with_spin_orbit_eV": 0.0, "states_at_fermi_level_with_spin_orbit_per_eV_per_atom": 0.21, "dimensions_of_bonding": 3, "is_polar": false, "nearest_neighbours_Å": {"Ti–O": 1.74, "Am–O": 2.27, "Na–O": 2.27}, "neighbours": {"Na1": "9 O (1 at 2.27, 4 at 2.58 to 2.59 and 4 at 3.01 to 3.11 Å)", "Na2": "9 O (1 at 2.30 and 8 at 2.68 to 3.01 Å)", "Am1": "9 O (5 at 2.34 to 2.44 and 4 at 2.77 to 2.78 Å)", "Am2": "9 O at 2.27 to 2.60 Å", "Ti1 and Ti2": "6 O (5 at 1.74 to 1.95 and 1 at 2.59 Å)", "O1 and O6": "1 Ti at 1.74 to 1.75 Å and 5 Na (1 at 2.27 to 2.30 and 4 at 2.58 to 2.70 Å)", "O2": "5 Am (1 at 2.34, 2 at 2.59 and 2 at 2.77 Å) and 1 Ti at 2.59 Å", "O3, O4 and O8": "2 Ti at 1.90 to 1.93 Å (151 to 158° apart), 2 Am at 2.42 to 2.60 Å and 2 Na at 2.90 to 3.02 Å", "O5": "5 Am (1 at 2.27, 2 at 2.58 and 2 at 2.78 Å) and 1 Ti at 2.59 Å", "O7": "2 Ti at 1.95 Å (145° apart) and 2 Am at 2.39 Å"}, "shortest_distances_of_other_pairs_Å": {"Na–Ti": 3.22, "Am–Ti": 3.35, "Na–Na": 3.36, "Am–Am": 3.72, "Ti–Ti": 3.72, "Na–Am": 3.98}, "lowest_mixture_of_other_formulas": [{"formula": "Am2TiO5", "space_group": "Pnma", "share_of_atoms": 0.571, "formation_energy_eV_per_atom": -3.355, "structure_is_by_analogy": true}, {"formula": "Na2TiO3", "space_group": "C2/c", "share_of_atoms": 0.429, "formation_energy_eV_per_atom": -2.663, "structure_is_from": "Alexandria"}], "energy_above_that_mixture_meV_per_atom": 40}, "structure": {"cell": {"a": 7.449, "b": 3.731, "c": 12.915, "beta": 90.06}, "sites": [["Na", "2e", 0.1239, 0.25, 0.0813], ["Na", "2e", 0.627, 0.25, 0.0851], ["Am", "2e", 0.1246, 0.25, 0.3894], ["Am", "2e", 0.6255, 0.25, 0.3964], ["Ti", "2e", 0.1246, 0.25, 0.7708], ["Ti", "2e", 0.6245, 0.25, 0.7718], ["O", "2e", 0.1145, 0.25, 0.9056], ["O", "2e", 0.1407, 0.25, 0.5701], ["O", "2e", 0.3726, 0.25, 0.266], ["O", "2e", 0.3747, 0.25, 0.7433], ["O", "2e", 0.6072, 0.25, 0.5717], ["O", "2e", 0.6348, 0.25, 0.9071], ["O", "2e", 0.8743, 0.25, 0.7262], ["O", "2e", 0.8784, 0.25, 0.2667]], "relaxed_in": "r²SCAN", "before_relaxation": {"source": "a guess, made by putting other elements into another crystal's structure, with its cell estimated from like compounds, by learned potentials and a fit to DFT's volumes", "space_group": "P4/nmm", "origin_choice": 2, "cell": {"a": 3.717, "c": 12.967}, "sites": [["Na", "2c", 0.25, 0.25, 0.0835], ["Am", "2c", 0.25, 0.25, 0.3919], ["Ti", "2c", 0.25, 0.25, 0.7711], ["O", "2c", 0.25, 0.25, 0.5695], ["O", "2c", 0.25, 0.25, 0.9059], ["O", "4f", 0.75, 0.25, 0.2661]]}}, "notes_on_the_results": {"notes": ["The states at the Fermi level are averaged over about 0.1 eV. Its bands overlap so little that this average may be what gives it most of them, so they and the Sommerfeld coefficient are only rough.", "The crystal's relaxation began in space group P4/nmm with 14 atoms in the primitive cell, and didn't keep that symmetry.", "Through its 9 O, each Na shares faces with 4 Na, 1 Am and 4 Ti, edges with 4 Na, and corners with 4 Na, 4 Am and 1 Ti. Through its 9 O, each Am shares faces with 1 Na, 4 Am and 4 Ti, edges with 4 Am, and corners with 4 Na, 4 Am and 1 Ti. Through its 6 O, each Ti shares faces with 4 Na and 4 Am, and corners with 1 Na, 1 Am and 4 Ti (Ti–O–Ti 145 to 158°).", "The formation energy is relative to bcc Na, distorted double hcp Am (antiferromagnetic in r²SCAN, unlike the real metal), ω-Ti (lower in r²SCAN than its usual form) and O₂ molecules.", "Another structure of this formula, one built by analogy with a form of NaNdTiO₄, in space group P4/nmm, lies 5 meV per atom above the crystal, which counts as a tie, and has nearly the same volume.", "The magnetic order is undecided, since an order that lay near or below parallel spins in rougher runs has no final run on this structure.", "It has no gap, as the valence and conduction bands overlap, by at least 0.05 eV. r²SCAN puts the filled 5f levels of americium too high and the empty ones too low, which can close a gap, and then makes its magnetic order unreliable.", "With spin–orbit coupling it has no gap, as the valence and conduction bands, of both spins together, overlap by at least 0.05 eV. Without it there is none, as they overlap by at least 0.05 eV. The two overlaps come from different k-points, so a change in them needn't all be the coupling's."]}, "run_times": {"relaxation_and_ground_state": ["r²SCAN single point, 5 runs (14 atoms, spin-polarised): from 20 s to 62 s (both of those: 128 k-points, light settings) on 4 vCPUs, summing to 3.5 min.", "r²SCAN single point, 14 runs (spin-polarised): from 15 s (28 atoms, 64 k-points, light settings) to 4.4 min (28 atoms, 264 k-points) on 16 vCPUs, summing to 25 min.", "r²SCAN relaxation, 5 runs (spin-polarised): from 40 s (14 atoms, 196 k-points, 9 steps) to 38 min (56 atoms, 56 k-points, 16 steps) on 16 vCPUs, summing to 54 min.", "r²SCAN single point with band energies, 5 runs (28 atoms, 264 k-points, spin-polarised): from 1.7 min (bands at 34 k-points) to 7.6 min (bands at 201 k-points) on 16 vCPUs, summing to 22 min.", "r²SCAN single point with density of states (28 atoms, 56 k-points, 448-point k-mesh for the density of states, spin-polarised): 2.1 min on 16 vCPUs (Intel Xeon).", "r²SCAN+SOC single point with density of states (28 atoms, 56 k-points, 448-point k-mesh for the density of states): 29 min on 16 vCPUs (Intel Xeon).", "r²SCAN+SOC single point with band energies (28 atoms, 56 k-points, bands at 18 k-points): 10 min on 16 vCPUs (Intel Xeon).", "Together these used 38 vCPU-hours."]}}